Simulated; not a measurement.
{"formula": "Nb3Sb(PO4)6", "space_group": "R3", "property": "band gap under pressure", "method": {"name": "r²SCAN, from cells of slightly less and more volume with the shape and atoms relaxed, at 0 K", "program": "dft", "known_error": "In our tests of r²SCAN on nine mostly stiff crystals without moments, the gap's dE/d ln V was on average 1.0 eV from the measured one and its dE/dP 7 meV per GPa, though a soft crystal's error per GPa can be many times that."}, "notes": ["The slopes leave out spin–orbit coupling, which can change them.", "The remaining notes are on the crystal's structure and ground state.", "The gap in r²SCAN is typically 20 to 30% too narrow, by our tests."], "caution": "Some of these results are doubtful; see the notes after them.", "values": {"gap_slope_with_pressure_meV_per_GPa": -10.9, "gap_slope_with_log_volume_eV": 0.57, "least_direct_gap_slope_with_log_volume_eV": 0.57, "hydrostatic_bulk_modulus_GPa": 52.5}, "structure": {"cell": {"a": 8.743, "c": 22.339}, "sites": [["Nb", "3a", 0, 0, 0], ["Nb", "3a", 0, 0, 0.2188], ["Nb", "3a", 0, 0, 0.4984], ["Sb", "3a", 0, 0, 0.7199], ["P", "9b", 0.0005, 0.2842, 0.608], ["P", "9b", 0.024, 0.7451, 0.1081], ["O", "9b", 0.0195, 0.1949, 0.5511], ["O", "9b", 0.0456, 0.851, 0.1655], ["O", "9b", 0.0772, 0.8702, 0.0534], ["O", "9b", 0.0866, 0.8262, 0.7698], ["O", "9b", 0.149, 0.4656, 0.9306], ["O", "9b", 0.1746, 0.4441, 0.3268], ["O", "9b", 0.1642, 0.6868, 0.1142], ["O", "9b", 0.1824, 0.4525, 0.6195]], "relaxed_in": "r²SCAN", "starting_structure": "a calculated one from the Alexandria database"}, "ground_state": {"method": "r²SCAN", "program": "dft", "energy_above_hull_meV_per_atom": 0, "band_gap_eV": 1.98, "band_gap_with_spin_orbit_eV": 1.97, "magnetic_order": "none"}, "notes_on_the_results": {"notes": ["With 2% less and more volume (steps of 0.02 in ln V), and the shape and atoms relaxed, the pressure changes by +1.07 and −1.03 GPa, which is a bulk modulus of 52.5 GPa. Each 1% of volume changes a by 0.24% and c by 0.53%.", "The r²SCAN gap changes by −9 meV when squeezed and by +13 meV when stretched, so dE/d ln V is 0.57 eV and dE/dP is −10.9 meV per GPa.", "The gap stays direct, so the least direct gap has nearly the same slope.", "A slope of under 1 eV in the volume is within the method's error, so even its sign is unsure."]}, "run_times": {"this_property": ["r²SCAN relaxation in a fixed cell, 5 runs (34 atoms, 98 k-points): from 40 s (5 steps) to 74 s (9 steps) on 16 vCPUs (AMD EPYC), summing to 4.5 min.", "r²SCAN single point with band energies, 3 runs (34 atoms, 25 k-points, bands at 30 k-points): 16 to 18 s each on 16 vCPUs (AMD EPYC), summing to 51 s.", "Together these used 85 vCPU-minutes."]}}